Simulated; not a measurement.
{"formula": "Tl3La2NdSe6", "space_group": "C2/m", "property": "refractive index and optical absorption", "method": {"name": "r²SCAN+rVV10 by independent particles, moved to HSE06's gap, without excitons, local fields, phonons or spin–orbit coupling", "program": "our DFT code", "known_error": "We have no test with 4f electrons held in the core, and in our tests on 54 other crystals with direct gaps over 1.2 eV, it missed the refractive index measured below the gap by 3% on average."}, "notes": ["If p, d or f levels of Tl form a band edge, spin–orbit coupling mixes them, which can brighten a weak or forbidden transition, though not one that parity forbids, and can shrink the spread between polarisations. The 4f electrons of Nd are held in the core, so every transition from or to them is missing, and the real crystal can absorb light below these onsets. r²SCAN+rVV10 misplaces the f levels of La, so the transitions from or to them are unreliable.", "The onsets share the error of HSE06's gap. In our tests on six semiconductors with 4f electrons in the core, HSE06's gap was narrower than the measured one, mostly an edge of absorption, by 0.35 eV on average and by up to 0.6.", "Coordinates of k are in the reciprocal axes of the conventional cell.", "The remaining notes are on the crystal's structure and ground state.", "Nd is calculated as trivalent, with its 4f electrons held in the core, so their moment and levels are left out. Its PAW file is pslibrary's, regenerated with an added f projector that was set by agreement with VASP.", "The gap in r²SCAN+rVV10 is typically 20 to 30% too narrow, by our tests.", "The ground state's values with spin–orbit coupling are our DFT code's without it, plus the changes that VASP finds in r²SCAN, since our DFT code can't add it with our PAW files that hold 4f electrons in the core."], "caution": "Some of these results are doubtful; see the notes after them.", "values": {"refractive_index_at_long_wavelengths": 2.66, "electronic_permittivity": 7.08, "refractive_index_at_589_nm": 2.89, "refractive_index_at_589_nm_by_polarisation": {"along a": 2.89, "along b": 2.89, "perpendicular to the ab plane": 2.91}, "birefringence_at_long_wavelengths": 0.017, "birefringence_at_589_nm": 0.021, "abbe_number": null, "onset_of_direct_absorption_at_1_per_μm_eV": 2.91, "onset_above_band_gap_eV": 0.98, "onset_of_direct_absorption_at_10_per_μm_eV": 3.61, "direct_absorption_at_589_nm_per_μm": 0, "efficiency_of_an_ideal_solar_cell_0.5_μm_thick_by_direct_absorption_percent": 3.6}, "structure": {"cell": {"a": 7.535, "b": 13.05, "c": 8.028, "beta": 108.22}, "sites": [["Tl", "2a", 0, 0, 0], ["Tl", "4g", 0, 0.333, 0], ["La", "4h", 0, 0.1666, 0.5], ["Nd", "2d", 0, 0.5, 0.5], ["Se", "4i", 0.2427, 0, 0.7153], ["Se", "8j", 0.2359, 0.3355, 0.7141]], "relaxed_in": "r²SCAN+rVV10", "starting_structure": "a calculated one from the Alexandria database"}, "ground_state": {"method": "r²SCAN+rVV10", "program": "our DFT code", "energy_above_hull_meV_per_atom": 0, "magnetic_order_without_4f_moments": "none"}, "notes_on_the_results": {"notes": ["Every transition is moved up by 0.43 eV, which makes the least direct gap 2.49 eV, as in HSE06. The band gap in HSE06 is 1.93 eV, and without phonons nothing is absorbed between the two.", "The transition across r²SCAN+rVV10's least direct gap, at the zone-boundary point k = (0, 0, 0.5), is weak: its Kane energy 2|p|²/m is 0.04 eV, as a mean over polarisations. The first transition at that point whose mean Kane energy is 1 eV or more lies 1.44 eV higher.", "Direct absorption that is under 1 per μm, but can still matter in a thick piece, begins at the least direct gap of 2.49 eV.", "Some polarisation reaches 1 per μm at 2.87 eV, and at 3.05 eV all of them do, a spread of 0.18 eV. The first polarisation lies perpendicular to the ab plane and the last along a, 89° apart.", "Up to 9 eV, the mean ε₂, smoothed by 0.1 eV, has peaks of 13 at 4.0 eV and 14 at 5.3 eV.", "The mean index rises by 0.2127 from 656 to 486 nm, for an Abbe number of 8.9, which doesn't count, since the crystal absorbs at or near those wavelengths.", "Sunlight (AM1.5G) offers 16.1 mA/cm² above the band gap of 1.93 eV, of which a film 500 nm thick on a mirror, with no reflection at its front, absorbs 2.4 by direct transitions. With only the radiative loss of a perfect absorber with that gap, a film's efficiency would be 3.6%. With so indirect a gap a real film also absorbs with a phonon's help, as silicon does, and could be far more efficient.", "Spin–orbit coupling, which is left out, narrows the least direct gap by an estimated 0.09 eV, and may move the onsets by as much."]}, "run_times": {"this_property": ["Our DFT code, HSE06 single point with band energies (12 atoms, 3×3×3 k-mesh, bands at 7 k-points): 4.2 min on 16 vCPUs (Intel Xeon).", "Our DFT code, r²SCAN+rVV10 single point with independent-particle optics (12 atoms, 45 k-points, 179 bands, k·p interpolation between the k-points): 4.6 min on 4 vCPUs (Intel Xeon).", "Our DFT code, r²SCAN+rVV10 single point with independent-particle optics (12 atoms, 45 k-points, 1 k-point for the optics, 53 empty bands): 87 s on 4 vCPUs (Intel Xeon).", "Together these used 91 vCPU-minutes."]}}